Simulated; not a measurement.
{"formula": "BaNi5InP2", "space_group": "P4/mmm", "property": "electric field gradients and quadrupole couplings", "method": {"name": "r²SCAN", "program": "our DFT code", "known_error": "In our tests on 74 crystals, 83 quadrupole couplings of various elements lay typically 10% from the measured ones, and within 25% four times in five, though small ones can be far off."}, "notes": ["The gradients are for atoms at rest. Vzz is the tensor's principal value of largest size. A coupling is the size of eQVzz/h, for the isotope's tabulated quadrupole moment Q (Stone, IAEA, INDC(NDS)-0833, 2021). A site's number counts its element's sites in the structure's order.", "Spin–orbit coupling is left out, which can move the gradients at and beside In. In our tests it moved some heavy elements' by next to nothing, and Bi's in Bi₂Se₃ by over half."], "caution": "Some of these results are doubtful; see the notes after them.", "values": {"sites": {"Ba": {"Vzz_1e21_V_per_m2": -11.3, "asymmetry": 0.0, "isotope": "137Ba", "quadrupole_coupling_size_MHz": 64.7, "highest_NQR_line_MHz": 32.3}, "Ni1": {"Vzz_1e21_V_per_m2": 2.3, "asymmetry": 0.0, "isotope": "61Ni", "quadrupole_coupling_size_MHz": 9.02, "highest_NQR_line_MHz": 4.51}, "Ni2": {"Vzz_1e21_V_per_m2": 0.86, "asymmetry": 0.21, "isotope": "61Ni", "quadrupole_coupling_size_MHz": 3.39, "highest_NQR_line_MHz": 1.71}, "In": {"Vzz_1e21_V_per_m2": -0.23, "asymmetry": 0.0, "Vzz_axis": "along c", "isotope": "115In", "quadrupole_coupling_size_MHz": 4.36, "highest_NQR_line_MHz": 0.727}, "P": {"Vzz_1e21_V_per_m2": 2.42, "asymmetry": 0.0}}}, "structure": {"cell": {"a": 3.958, "c": 9.103}, "sites": [["Ba", "1a", 0, 0, 0], ["Ni", "1d", 0.5, 0.5, 0.5], ["Ni", "4i", 0, 0.5, 0.3147], ["In", "1b", 0, 0, 0.5], ["P", "2h", 0.5, 0.5, 0.2155]], "relaxed_in": "r²SCAN", "starting_structure": "a calculated one, made by putting other elements into a structure from the Materials Project or the Crystallography Open Database and relaxing it with the learned potential PET-OMat"}, "ground_state": {"method": "r²SCAN", "program": "our DFT code", "energy_above_hull_meV_per_atom": 11, "magnetic_order": "none"}, "notes_on_the_results": {"notes": ["At In, a coarser mesh of k-points changes the gradient by 8%.", "By Löwdin's projections, In's p orbital along the axis of Vzz holds 0.87 electrons, and the two across it 0.89 each on average. These counts move charge from anions to cations, so they compare only between sites with like neighbours, and to about 0.03 electron. In our tests an imbalance of under 0.2 electron followed the gradient poorly.", "The gradient at Ni1 and Ni2 is less sure than the known error says. In our repeats of gradients over 0.3 × 10²¹ V/m² that passed our other checks, our DFT code's and VASP's sizes differed by over a quarter at 17 of 48 sites of Ni and 12 of 44 of Ir, against 4% of all others.", "At Ba, Ni1, Ni2 and P, a coarser mesh of k-points may change the gradient by up to a quarter, or by 0.04 × 10²¹ V/m² where it is small."]}, "run_times": {"this_property": ["Our DFT code, r²SCAN single point with electric field gradients (9 atoms, 2,700 k-points): 20 s on 16 vCPUs (AMD EPYC).", "Our DFT code, r²SCAN single point with electric field gradients (9 atoms, 1,280 k-points): 37 s on 4 vCPUs (AMD EPYC).", "Our DFT code, r²SCAN single point (9 atoms, 600 k-points): 26 s on 4 vCPUs (AMD EPYC).", "Together these used 9.5 vCPU-minutes."]}}